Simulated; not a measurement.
{"fragment": "Mo(PF3)3", "formula": "MoP3F9", "face": "Mo(110)", "about": "Part of a network of reactions for the thermal atomic layer deposition of Mo on itself. The slab was cut from the crystal at rev-vdW-DF2's lattice (a = 3.149 Å), and is 6.7 Å thick, with its lowest 50% of atoms held. In rev-vdW-DF2's tests of this slab with Cl, CO and an adatom, a finer k-mesh than the energies' moved an energy of adsorption by up to 0.03 eV (1.5%), a wider cell (where the site was the same) by 0.02 eV (0.8%), and more held layers by 0.02 eV (0.9%), where the percentages are of those energies' mean size. ", "method": "Plane-wave PAW DFT. rev-vdW-DF2 made the structures and vibrations, from starts that learned potentials proposed, and r²SCAN+rVV10, optB88-vdW and RPBE are single points on those structures. optB88-vdW is close kin to rev-vdW-DF2, so their agreement shows little, and RPBE has no dispersion, so it binds large fragments too weakly. A star marks what is adsorbed. Each fragment is alone in its cell on a clean face, where a film that grows is crowded and rough. Energies are electronic, with no zero-point energy unless they say so. The slab is Mo100, with its lowest 50 atoms held, in a cell of 1.75 nm² by 25 Å, with a dipole correction. Its k-mesh is 2×2 shifted for structures and 3×3 for energies, which are extrapolated from a Gaussian smearing of 0.2 eV. Each energy had a search for lower electronic states. rev-vdW-DF2's also tested for a magnet, and the other methods have spin only where it found one. Free molecules and solids were relaxed in rev-vdW-DF2 too, in cells and meshes of their own, and each method has one cutoff for them and the slab. Atoms count as bonded within 1.22 times the sum of their covalent radii plus 0.1 Å, and hollows of different stacking aren't told apart. Wavenumbers are with the slab held still, so by the reduced mass the stretch of a bond to one of its atoms is too low, by up to about half where that atom is much the lighter.", "search": "The learned potential PET-MAD relaxed 112 starts, which were made by docking it at random sites. It then tried 96 changes to the lowest. Another learned potential relaxed 144 more starts. DFT relaxed 5 of the proposed structures.", "known_errors": ["Against 9 binding energies of H, O and small molecules on Ru, Rh and Ir, derived from measurements, the mean absolute error was 0.33 eV (29% of the mean size) in rev-vdW-DF2, 0.49 (43%) in r²SCAN+rVV10, 0.33 (29%) in optB88-vdW and 0.29 (25%) in RPBE. In rev-vdW-DF2, all of them were too strong. RPBE's error is mostly that of NH₃ and two alkanes, which it binds too weakly or not at all. In rev-vdW-DF2, 7 differences between them of over 0.2 eV (0.61 on average) were 25% off, and 100% had the right sign. So rev-vdW-DF2 missed our pass mark (0.2 eV and 25%, with differences under 50% off and 85% right in sign). Trends between faces are barely tested. No measured case had a halogen, a precursor or a large ligand, or was on Mo or a compound.", "In all 26 whole reactions that were checked against tabulated enthalpies (of metal halides, carbonyls and RuO₄), all four methods put the way from the gaseous precursor to the film too far uphill, by a mean 1.6 to 1.9 eV a molecule (47% to 57% of the mean size). Their spread doesn't show this error, and how it's shared among the steps is unknown.", "A random 75 early fragments were searched again, about three times as hard and from another seed. In rev-vdW-DF2 that found a state over 0.1 eV lower (3% of a mean formation energy) in 6 of them, by at most 0.8 eV. The larger ones among them had had about 50 to 65 starts on PET-MAD, where later ones have 112."], "first_starts_that_became_something_else_on_PET-MAD": {"Mo(PF2)2(PF3)* + 2 F*": 17, "Mo(PF2)(PF3)2* + F*": 14, "Mo(PF2)(PF)(PF3)* + 3 F*": 9, "Mo(PF)(PF3)2* + 2 F*": 7, "others": 44}, "formation_energy_eV": {"reaction": "Mo(solid) + 9 HF(g) + 3 PH3(g) → Mo(PF3)3* + 9 H2(g)", "rev-vdW-DF2": -7.4, "r²SCAN+rVV10": -8.39, "optB88-vdW": -7.9, "RPBE": -4.38, "range": "4.01 eV, 57% of their mean size (0.99 eV without RPBE)", "signs": "agree"}, "in_rev-vdW-DF2": {"bonded": "Mo to 4 Mo; F to 1 Mo (×2); P to 1 Mo", "bonds_to_the_slab_Å": {"Mo1–Mo(s)": [2.55, 2.6, 2.84, 3.04], "F2–Mo(s)": [2.44], "F9–Mo(s)": [2.44], "P11–Mo(s)": [2.29]}, "own_bonds_Å": {"Mo1–P3": 2.34, "F2–P3": 1.65, "P3–F4": 1.59, "P3–F5": 1.59, "Mo1–P7": 2.33, "F6–P7": 1.59, "P7–F8": 1.59, "P7–F9": 1.66, "Mo1–F10": 2.36, "Mo1–P11": 2.9, "F10–P11": 1.7, "P11–F12": 1.6, "P11–F13": 1.6}, "bader_charge_e": -0.95, "bader_charges_e": {"Mo1": 0.38, "F2": -0.82, "P3": 2.06, "F4": -0.79, "F5": -0.8, "F6": -0.81, "P7": 2.01, "F8": -0.78, "F9": -0.82, "F10": -0.78, "P11": 1.82, "F12": -0.81, "F13": -0.81}, "work_function_eV": {"clean": 4.84, "with_it": 5.15}, "d_band_centre_of_the_bonded_atoms_when_clean_eV": -0.2, "largest_move_of_a_slab_atom_Å": 0.18, "wavenumbers_cm-1": "29 34 38 41 53 61 71 79 83 92 115 141 170 177 181 190 194 211 236 260 274 324 327 331 344 351 353 473 477 482 557 591 604 747 756 757 776 790 803", "poses_and_their_eV_above_it_on_the_structures_mesh": [["Mo to 4 Mo; F to 1 Mo (×2); P to 1 Mo", 0.0], ["Mo to 4 Mo; P to 1 Mo; F to 1 Mo; P to 3 Mo (×2)", 0.19], ["Mo to 4 Mo; F to 1 Mo; P to 1 Mo; P to 2 Mo", 0.31], ["Mo to 4 Mo; F to 1 Mo (×2); P to 2 Mo", 0.35]], "structure_Å": "Mo1 0.00 0.00 2.02; F2 -0.25 3.57 2.46; P3 0.11 2.08 3.08; F4 -0.68 2.38 4.43; F5 1.55 2.51 3.61; F6 -3.10 0.98 3.25; P7 -2.11 -0.24 2.98; F8 -2.17 -0.85 4.45; F9 -3.32 -1.24 2.44; F10 1.34 -1.12 3.61; P11 2.31 -1.72 2.35; F12 3.65 -1.20 3.06; F13 2.34 -3.18 3.01; Mo(s) -1.91 1.31 0.06; Mo(s) -1.05 -1.27 0.01; Mo(s) 0.80 1.36 0.02; Mo(s) 1.74 -1.28 0.18; Mo(s) -0.13 3.90 0.04; Mo(s) -3.76 -1.25 0.05"}, "run_times": ["a search for a fragment's poses with the learned potential PET-MAD (113 atoms): 1,381 s on 16 vCPUs (AMD EPYC).", "relaxations with a learned potential, and not DFT (113 atoms): 48 s on one shared H100.", "rev-vdW-DF2 relaxation of a slab, 6 runs (100 to 113 atoms): 112 to 895 s each on 16 vCPUs (AMD EPYC).", "rev-vdW-DF2 single point on a slab, with a search for lower electronic states, 3 runs (100 to 113 atoms): 64 to 1,084 s each on 16 vCPUs (AMD EPYC).", "r²SCAN+rVV10 single point on a slab, with a search for lower electronic states, 2 runs (100 to 113 atoms): 253 to 575 s each on 16 vCPUs (AMD EPYC).", "optB88-vdW single point on a slab, with a search for lower electronic states, 2 runs (100 to 113 atoms): 78 to 168 s each on 16 vCPUs (AMD EPYC).", "RPBE single point on a slab, with a search for lower electronic states, 2 runs (100 to 113 atoms): 63 to 132 s each on 16 vCPUs (AMD EPYC).", "rev-vdW-DF2 force constants of an adsorbate by finite differences in the DFT code, 3 runs (113 atoms): 1,079 to 1,869 s each on 16 vCPUs (AMD EPYC)."]}